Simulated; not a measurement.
{"formula": "CuRh2S4", "space_group": "Fd-3m", "property": "sound speeds, the Debye temperature, and rough estimates of the thermal conductivity", "method": {"name": "Christoffel's equation for sound, starting from the crystal as relaxed in rev-vdW-DF2", "program": "VASP 6.6.1", "run_in": "rev-vdW-DF2", "by_quantity": ["Debye temperature, longitudinal speed of sound, transverse speed of sound: rev-vdW-DF2, from the elastic constants"], "in_general": "The elastic constants, from strained cells in the ground state's own method, give the speeds and the Debye temperature. Cahill's model gives the conductivity of a glass, and Slack's formula a rough one for the crystal, with no scattering calculated and the anharmonicity guessed from Poisson's ratio. In our test on 51 measured crystals, with r²SCAN's elastic constants, Slack's was typically off by a factor of 2.6, either way. The ground state's own program gives the stresses. Our own scripts fit the elastic constants to them, and apply the published formulas."}, "values": {"longitudinal_sound_speed_of_a_polycrystal_in_km/s": 5.36, "shear_sound_speed_of_a_polycrystal_in_km/s": 2.44, "Debye_mean_of_the_sound_speeds_in_km/s": 2.75, "highest_sound_speed_in_any_direction_in_km/s": 5.5, "lowest_sound_speed_in_any_direction_in_km/s": 2.3, "acoustic_impedance_of_a_polycrystal_in_MRayl": 29.9, "Debye_temperature_from_the_elastic_constants_in_K": 319, "least_lattice_thermal_conductivity_at_300_K_by_Cahill's_model_in_W/(m_K)": 0.78, "lattice_thermal_conductivity_at_300_K_by_Slack's_formula_in_W/(m_K)": null}, "structure": {"origin_choice": 2, "cell": {"a": 9.819}, "sites": [["Cu", "8a", 0.125, 0.125, 0.125], ["Rh", "16d", 0.5, 0.5, 0.5], ["S", "32e", 0.2591, 0.2591, 0.2591]], "relaxed_in": "rev-vdW-DF2", "starting_structure": "a measured one from the Crystallography Open Database"}, "notes_on_the_results": {"notes": ["Sound, from the elastic constants by VASP's rev-vdW-DF2: in a polycrystal 5.36 km/s lengthwise and 2.44 in shear, from a bulk modulus of 116 GPa, a shear modulus of 33.3 GPa and a density of 5.58 g/cm³. Its acoustic impedance is 29.9 MRayl.", "The three waves' speeds in km/s are 5.50, 2.30 and 2.30 along a. Over all directions they range from 2.30 to 5.50.", "Debye temperature: 319 K, from a mean speed of 2.75 km/s, which is over the single crystal's directions and weights the slowest waves most.", "Cahill's model gives 0.78 W/(m K) at 300 K for the conductivity that its lattice would have as a glass, which is roughly the least that it could have.", "In rev-vdW-DF2 it is a metal, whose electrons carry and scatter heat, so Slack's estimate is left out."]}, "run_times": {"this_calculation": ["The learned potential PET-OMat, finite-difference Hessian to precondition DFT's relaxation, 2 runs (14 atoms): 10 s each on 4 vCPUs (Intel Xeon).", "VASP, rev-vdW-DF2 relaxation in a fixed cell for the elastic constants, 2 runs (14 atoms, 9×9×9 k-mesh, 3 steps): 15 to 17 min each on 16 vCPUs.", "Together these used 8.7 vCPU-hours."]}}